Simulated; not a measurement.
{"material": "amorphous SiO₂/largely crystalline HfO₂ with an oxide layer of 50% Ge and 50% Mo", "family": "dipole layers between amorphous silica and largely crystalline hafnia", "design": {"dopant": "Mo", "codopant": "Ge", "share": 50}, "added_cations_1e14_per_cm2": {"Ge": 3.63, "Mo": 3.63}, "method": "Learned potentials made this structure. NEP89 quenched the two films, and PET-MAD relaxed them, and then, with every mass set to 25 u, melted the middle of the stack at 5000 K, held it at 3200 K for 4.5 ps, cooled it to 1400 K in 9 ps and then to 100 K, and relaxed it. r²SCAN at 500 eV (PAW, Γ point, dipole correction) then relaxed it for up to 12 steps, towards 0.12 eV/Å. Atoms tagged 0 stayed where the potentials put them, and those tagged 2 moved as one body. The undoped stacks' and crystalline oxides' values were calculated beforehand in the DFT code, with the same PAW files. A threshold shift is the vacuum step of a blank, which is the same stack with a layer of HfO₂, less this stack's.", "check_against_measurements": "This method missed its check: for six elements, differences between mean shifts were 0.32 V off, where 0.25 was allowed and predicting no change gives 0.44. That supports a large change's direction, and not its size. The other quantities are unchecked. No measured shift was compared for Ge. No measured shift was compared for Mo.", "limits": "There is no silicon channel, gate metal or fixed charge, and the layer was put at the interface by hand. The potentials have no explicit long-range electrostatics. PET-MAD's energies favour large dipoles more than r²SCAN's do, so it probably exaggerates differences between layers. The slab's free faces can set its gap. The melt's height is fixed by an assumed volume for each oxide, which the added thickness mostly repeats.", "note": "This is one small glass. Its step scatters from glass to glass by 0.6 to 1.2 V, depending on the layer, so only the mean of many is a prediction. A state's shares are as the DFT code divides it among the atoms, and another division would give other shares.", "zero_of_the_shifts": "The blank only adds HfO₂ to HfO₂, which should shift nothing, yet its vacuum step lies 0.26 ± 0.05 V from that of the stack with no layer, for an unknown cause. So the zero of these shifts is unsure by about that much, and those from the blank were mostly more negative than the measured ones.", "threshold_shift_of_all_cells_V": {"mean": -0.362, "standard_error": 0.067, "cells": 127, "mean_from_the_stack_with_no_layer": -0.097}, "r2SCAN": {"vacuum_step_hafnia_less_silica_eV": -0.026, "slab_gap_eV": 2.399, "highest_filled_state_shares": {"O": 0.96, "Si": 0.0, "Hf": 0.04, "Mo": 0.0, "Ge": 0.0}, "lowest_empty_state_shares": {"O": 0.4, "Si": 0.0, "Hf": 0.01, "Mo": 0.56, "Ge": 0.03}, "threshold_shift_V": -1.815, "largest_force_left_eV_per_angstrom": 0.266, "dopants": {"Ge": {"effective_coordination_number": 4.03, "oxygen_bond_angstrom": 1.77, "share_of_its_oxygens_on_Si": 0.29, "share_of_its_oxygens_on_Hf": 0.53}, "Mo": {"effective_coordination_number": 3.79, "oxygen_bond_angstrom": 1.772, "share_of_its_oxygens_on_Si": 0.12, "share_of_its_oxygens_on_Hf": 0.41}}, "Si_O_Si_bridges": 44, "oxygens_on_one_Si": 8, "O_O_bonds": 0}, "structure_from_the_learned_potentials": {"cell_angstrom": [10.5, 10.5, 30.0], "elements": "O Si O Si O O Si Si O Si O Si O O O O Si O O O O Si Si O O O Si O O O O O Si O O O O Si O O O O Si O O Si Si Si O O O Si O O Si O O O O O O Si Si O O O O O Si Si Si Si O Hf O O Hf O O O Hf Hf O O O Hf O Hf O Hf O O Hf O O O O Hf O O O O O Hf Hf O O Hf Hf O O Hf Hf O Hf O O Hf O O O O O O O O Hf O Hf O Hf O O O O O O Hf O O O Hf Hf Hf O O O Mo Ge Mo O O O O O Ge O O O O Ge O O O O O Ge O Mo O Mo O", "tags": "0011100001111100010101111001100101010111011010111111001101100000000000111122222221121211112122221211111121212222222221211112222111221212111121111111111111111111111111111111", "positions_angstrom": [[10.264, 2.8, 5.385], [2.263, 7.018, 6.93], [9.704, 6.894, 16.808], [9.22, 5.341, 13.098], [3.955, 7.194, 10.865], [3.798, 2.827, 8.174], [10.419, 5.594, 7.425], [8.931, 3.667, 5.894], [3.517, 6.931, 5.926], [5.115, 8.549, 11.342], [6.244, 2.815, 9.006], [4.703, 3.02, 9.498], [8.382, 5.673, 11.727], [6.298, 8.712, 10.257], [2.628, 7.058, 8.51], [5.298, 7.05, 7.75], [6.586, 6.3, 8.342], [0.139, 0.552, 10.746], [7.691, 7.498, 8.408], [6.608, 5.667, 9.835], [1.378, 5.684, 6.746], [1.084, 1.769, 11.337], [3.819, 0.96, 11.658], [8.919, 2.464, 9.751], [2.458, 1.094, 10.823], [4.754, 1.205, 6.233], [3.985, 2.627, 6.57], [8.394, 9.688, 8.587], [1.1, 2.019, 12.934], [5.816, 10.239, 8.204], [1.142, 0.468, 6.015], [4.389, 9.967, 11.427], [9.658, 3.0, 8.455], [4.683, 2.089, 10.856], [2.437, 2.69, 6.022], [2.843, 4.713, 12.318], [10.167, 6.987, 8.201], [7.022, 4.983, 11.248], [7.16, 3.365, 11.299], [9.67, 5.503, 18.978], [7.506, 3.908, 5.108], [1.92, 8.77, 10.513], [6.941, 9.936, 9.317], [3.308, 9.922, 7.325], [6.581, 5.707, 19.158], [5.055, 7.336, 6.163], [0.638, 9.677, 9.991], [9.108, 8.158, 8.762], [4.229, 4.517, 9.946], [7.106, 0.71, 10.321], [9.94, 8.566, 10.09], [1.36, 4.738, 11.572], [1.452, 8.335, 6.421], [1.031, 9.946, 8.422], [2.402, 7.306, 10.073], [1.014, 3.329, 10.792], [5.306, 8.948, 5.939], [8.55, 4.104, 13.828], [5.742, 5.292, 12.234], [5.923, 6.235, 5.297], [10.247, 4.506, 8.607], [1.723, 9.815, 7.0], [6.281, 4.722, 5.869], [6.855, 5.044, 7.358], [4.933, 3.802, 5.941], [8.547, 2.899, 7.277], [9.44, 5.187, 6.204], [0.447, 2.175, 7.87], [0.943, 2.064, 6.3], [4.836, 10.209, 6.898], [2.132, 1.459, 14.104], [7.346, 2.291, 10.096], [4.793, 5.172, 21.092], [7.909, 6.096, 17.468], [0.714, 6.381, 24.829], [0.709, 8.823, 24.891], [9.464, 2.435, 24.468], [2.46, 6.43, 22.87], [4.209, 6.38, 24.827], [2.461, 1.183, 22.886], [2.46, 7.676, 24.459], [8.043, 3.051, 15.413], [0.08, 8.832, 12.809], [9.46, 9.155, 23.077], [2.64, 3.152, 19.234], [5.963, 2.435, 24.468], [5.885, 9.008, 20.207], [5.882, 0.611, 20.799], [1.624, 5.721, 18.212], [0.733, 9.832, 19.196], [5.957, 6.434, 22.87], [0.649, 10.403, 21.14], [0.713, 5.018, 23.352], [2.461, 3.901, 23.071], [7.712, 8.823, 24.892], [0.711, 3.58, 24.887], [9.345, 0.145, 19.186], [9.461, 7.679, 24.461], [7.759, 4.994, 21.268], [6.097, 3.204, 18.286], [9.551, 1.74, 15.359], [6.552, 6.263, 16.051], [4.176, 1.416, 17.173], [9.291, 6.278, 20.829], [4.211, 10.27, 23.368], [0.471, 3.038, 17.821], [9.464, 6.431, 22.874], [0.854, 4.074, 19.444], [7.712, 10.271, 23.371], [5.962, 3.906, 23.073], [7.712, 1.138, 24.845], [2.462, 2.433, 24.469], [0.711, 10.27, 23.369], [9.465, 3.901, 23.069], [7.714, 5.017, 23.35], [0.714, 1.136, 24.845], [4.209, 8.821, 24.889], [9.314, 1.388, 20.827], [4.212, 1.135, 24.844], [4.175, 7.202, 19.181], [7.808, 10.418, 21.297], [4.022, 0.064, 21.29], [1.384, 0.101, 14.599], [5.962, 9.159, 23.081], [7.715, 3.58, 24.883], [5.962, 1.187, 22.886], [5.96, 7.677, 24.459], [6.966, 1.327, 16.152], [7.866, 9.107, 19.497], [2.34, 0.595, 19.128], [4.211, 5.017, 23.352], [2.46, 9.156, 23.078], [7.761, 7.612, 20.909], [9.462, 1.182, 22.888], [0.796, 0.326, 17.241], [7.709, 6.383, 24.823], [3.463, 7.679, 16.44], [2.756, 1.653, 20.755], [0.53, 5.239, 21.182], [5.516, 7.953, 12.761], [4.21, 3.578, 24.885], [6.186, 3.923, 20.279], [2.07, 1.98, 17.467], [5.833, 6.96, 20.629], [8.344, 4.209, 16.856], [7.917, 9.201, 13.061], [7.526, 8.024, 17.999], [5.878, 1.646, 17.487], [5.313, 5.109, 15.698], [9.268, 8.532, 13.826], [6.445, 0.481, 18.755], [2.277, 2.338, 15.447], [5.312, 9.142, 15.303], [1.56, 6.032, 10.589], [5.908, 3.526, 15.426], [4.208, 5.353, 11.472], [3.535, 1.227, 13.236], [4.765, 2.344, 20.555], [9.13, 6.675, 14.007], [9.523, 9.401, 15.455], [0.199, 6.966, 18.19], [0.254, 5.063, 12.669], [4.365, 6.031, 14.533], [3.042, 8.556, 13.809], [4.136, 5.218, 17.152], [7.539, 2.354, 20.594], [10.495, 0.342, 15.659], [0.525, 2.491, 20.68], [3.251, 6.67, 17.811], [9.947, 8.017, 19.596], [4.502, 7.958, 14.4], [1.574, 8.151, 18.28]]}, "structure_after_r2SCAN": {"cell_angstrom": [10.5, 10.5, 30.0], "elements": "O Si O Si O O Si Si O Si O Si O O O O Si O O O O Si Si O O O Si O O O O O Si O O O O Si O O O O Si O O Si Si Si O O O Si O O Si O O O O O O Si Si O O O O O Si Si Si Si O Hf O O Hf O O O Hf Hf O O O Hf O Hf O Hf O O Hf O O O O Hf O O O O O Hf Hf O O Hf Hf O O Hf Hf O Hf O O Hf O O O O O O O O Hf O Hf O Hf O O O O O O Hf O O O Hf Hf Hf O O O Mo Ge Mo O O O O O Ge O O O O Ge O O O O O Ge O Mo O Mo O", "tags": "0011100001111100010101111001100101010111011010111111001101100000000000111122222221121211112122221211111121212222222221211112222111221212111121111111111111111111111111111111", "positions_angstrom": [[10.264, 2.8, 5.385], [2.263, 7.018, 6.93], [10.246, 6.578, 16.747], [9.28, 5.197, 13.085], [4.003, 7.179, 10.864], [3.798, 2.827, 8.174], [10.419, 5.594, 7.425], [8.931, 3.667, 5.894], [3.517, 6.931, 5.926], [5.191, 8.528, 11.346], [6.276, 2.799, 8.954], [4.743, 3.011, 9.474], [8.46, 5.581, 11.71], [6.355, 8.697, 10.24], [2.628, 7.058, 8.51], [5.298, 7.05, 7.75], [6.586, 6.3, 8.342], [0.2, 0.532, 10.796], [7.691, 7.498, 8.408], [6.644, 5.668, 9.83], [1.378, 5.684, 6.746], [1.162, 1.764, 11.349], [3.883, 0.917, 11.585], [8.934, 2.45, 9.748], [2.514, 1.095, 10.764], [4.754, 1.205, 6.233], [3.985, 2.627, 6.57], [8.411, 9.68, 8.562], [1.259, 2.021, 12.937], [5.816, 10.239, 8.204], [1.142, 0.468, 6.015], [4.405, 9.912, 11.343], [9.658, 3.0, 8.455], [4.745, 2.046, 10.793], [2.437, 2.69, 6.022], [2.916, 4.701, 12.33], [10.167, 6.987, 8.201], [7.066, 4.966, 11.238], [7.139, 3.346, 11.266], [10.137, 5.209, 18.953], [7.506, 3.908, 5.108], [1.943, 8.757, 10.502], [6.959, 9.926, 9.302], [3.308, 9.922, 7.325], [7.093, 5.471, 19.145], [5.055, 7.336, 6.163], [0.662, 9.669, 9.998], [9.112, 8.154, 8.776], [4.285, 4.501, 9.951], [7.129, 0.697, 10.302], [9.952, 8.57, 10.098], [1.43, 4.73, 11.597], [1.452, 8.335, 6.421], [1.031, 9.946, 8.422], [2.443, 7.296, 10.084], [1.056, 3.328, 10.812], [5.306, 8.948, 5.939], [8.74, 3.831, 13.664], [5.802, 5.297, 12.227], [5.923, 6.235, 5.297], [10.247, 4.506, 8.607], [1.723, 9.815, 7.0], [6.281, 4.722, 5.869], [6.855, 5.044, 7.358], [4.933, 3.802, 5.941], [8.547, 2.899, 7.277], [9.44, 5.187, 6.204], [0.447, 2.175, 7.87], [0.943, 2.064, 6.3], [4.836, 10.209, 6.898], [2.283, 1.345, 14.061], [7.353, 2.278, 10.075], [5.342, 4.88, 21.09], [8.39, 5.87, 17.448], [1.259, 6.1, 24.811], [1.254, 8.542, 24.872], [10.008, 2.154, 24.45], [3.004, 6.15, 22.852], [4.754, 6.099, 24.809], [3.006, 0.902, 22.868], [3.005, 7.396, 24.441], [8.281, 2.874, 15.334], [0.427, 8.241, 12.958], [10.005, 8.874, 23.059], [3.142, 2.828, 19.206], [6.508, 2.154, 24.45], [6.426, 8.72, 20.167], [6.391, 0.339, 20.783], [2.155, 5.502, 18.317], [1.229, 9.532, 19.155], [6.502, 6.154, 22.852], [1.245, 10.112, 21.095], [1.258, 4.737, 23.334], [3.006, 3.62, 23.053], [8.256, 8.542, 24.874], [1.256, 3.299, 24.869], [9.879, -0.132, 19.196], [10.005, 7.398, 24.443], [8.27, 4.75, 21.246], [6.516, 2.968, 18.244], [9.797, 1.554, 15.398], [6.925, 6.122, 16.158], [4.574, 1.151, 17.176], [9.833, 5.99, 20.806], [4.756, 9.989, 23.35], [0.903, 2.754, 17.88], [10.008, 6.15, 22.855], [1.417, 3.814, 19.444], [8.257, 9.99, 23.353], [6.507, 3.625, 23.055], [8.257, 0.857, 24.827], [3.006, 2.152, 24.45], [1.256, 9.989, 23.351], [10.01, 3.62, 23.051], [8.259, 4.736, 23.332], [1.259, 0.855, 24.827], [4.754, 8.54, 24.871], [9.832, 1.142, 20.814], [4.757, 0.854, 24.826], [4.608, 6.914, 19.385], [8.337, 10.17, 21.276], [4.546, -0.235, 21.26], [1.484, -0.021, 14.423], [6.507, 8.878, 23.063], [8.259, 3.299, 24.865], [6.506, 0.906, 22.868], [6.505, 7.396, 24.441], [7.228, 1.17, 16.069], [8.377, 8.857, 19.481], [2.819, 0.279, 19.056], [4.756, 4.736, 23.334], [3.005, 8.875, 23.06], [8.341, 7.358, 20.866], [10.007, 0.901, 22.869], [1.182, 0.052, 17.166], [8.254, 6.102, 24.805], [4.436, 7.725, 16.704], [3.226, 1.311, 20.716], [1.055, 4.947, 21.171], [5.651, 7.965, 12.74], [4.755, 3.297, 24.866], [6.694, 3.65, 20.244], [2.472, 1.69, 17.442], [6.398, 6.677, 20.669], [8.75, 4.015, 16.731], [8.366, 9.052, 12.944], [8.175, 7.824, 17.936], [6.272, 1.384, 17.509], [5.638, 5.053, 15.727], [9.519, 8.258, 13.891], [6.949, 0.218, 18.726], [2.539, 2.105, 15.446], [6.262, 9.011, 15.284], [1.629, 6.006, 10.587], [6.211, 3.489, 15.328], [4.268, 5.347, 11.477], [3.661, 1.165, 13.159], [5.281, 2.048, 20.511], [9.034, 6.446, 14.09], [9.774, 9.205, 15.474], [0.724, 6.622, 18.143], [0.343, 5.097, 12.692], [4.738, 6.092, 14.611], [3.664, 8.902, 14.366], [4.459, 5.129, 17.146], [8.086, 2.114, 20.552], [10.745, 0.155, 15.661], [1.068, 2.203, 20.697], [3.76, 6.664, 17.898], [10.609, 7.696, 19.563], [5.068, 8.008, 14.615], [2.125, 7.888, 18.055]]}, "run_times": ["melt and quench of 2 cells with the learned potential PET-MAD, 64 runs (172 atoms): 2,213 to 8,244 s each on 4 vCPUs (AMD EPYC, Intel Xeon).", "r²SCAN relaxation, 128 runs (172 atoms): 115 to 1,035 s each on 16 vCPUs (AMD EPYC, Intel Xeon).", "HSE06 single point, 4 runs (172 atoms): 483 to 725 s each on 16 vCPUs (AMD EPYC, Intel Xeon)."]}